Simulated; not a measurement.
{"formula": "Bi3(TeO6)(BO3)", "space_group": "P6_3", "property": "relaxed structure and ground state", "method": {"name": "AM05", "program": "VASP 6.6.1", "in_general": "The crystal is relaxed with density functional theory in VASP, a plane-wave PAW code, using AM05, a GGA functional, with spin. DFT starts from a learned potential's guess (PET-MAD or PET-OMat) where that lies near the starting structure, and from the starting structure too where the guess goes far. A few collinear magnetic orders are tried wherever a moment survives, and the relaxation keeps the starting symmetry unless such an order lowers it. All this is at 0 K, for perfectly ordered crystals, without zero-point energy, spin–orbit coupling, a Hubbard U or long-range dispersion forces. VASP gives the energies, forces and stresses, and our own optimiser moves the atoms and the cell, with the stress corrected for the finite cutoff.", "caveats": ["Spin–orbit coupling, which is left out, may narrow this gap. In our tests on 266 insulators with bismuth, pooled over methods from PBE and r²SCAN to hybrids and G₀W₀, it took 0.45 eV off the gap in the median, and up to 1.7."]}, "structure": {"cell": {"a": 8.864, "c": 5.816}, "sites": [["Bi", "6c", 0.0465, 0.3452, 0], ["B", "2a", 0, 0, 0.1883], ["Te", "2b", "1/3", "2/3", 0.528], ["O", "6c", 0.0788, 0.1792, 0.683], ["O", "6c", 0.126, 0.5855, 0.7199], ["O", "6c", 0.2149, 0.754, 0.3365]], "relaxed_in": "AM05", "starting_structure": "a measured one from the Crystallography Open Database", "before_relaxation": {"space_group": "P6_3", "cell": {"a": 8.751, "c": 5.898}, "sites": [["Bi", "6c", 0.0479, 0.3462, 0], ["B", "2a", 0, 0, 0.1819], ["Te", "2b", "1/3", "2/3", 0.5256], ["O", "6c", 0.0804, 0.1813, 0.6736], ["O", "6c", 0.126, 0.5853, 0.7111], ["O", "6c", 0.2135, 0.7536, 0.339]]}}, "values": {"volume_Å3_per_atom": 14.14, "density_g_per_cm3": 7.63, "band_gap_eV": 2.78, "least_direct_gap_eV": 2.95, "magnetic_order": "none"}, "measured": ["Measured at an unlisted temperature: a = 8.751 Å and c = 5.898 Å (Xia et al., Journal of the American Chemical Society, 2016; COD 4125285). The relaxed volume is 1.2% larger. In the measured cell, the relaxed fractional coordinates put every atom within 0.04 Å of its measured place."], "notes_on_the_results": {"notes": ["Relaxed Bi₃(TeO₆)(BO₃): space group P6_3, 28 atoms in the primitive cell, 14.14 Å³ per atom, 7.63 g/cm³", "Neighbours: Bi has 6 O at 2.24 to 2.49 Å. B has 3 O at 1.38 Å. Te has 6 O (3 at 1.94 and 3 at 1.95 Å) [TeO₆ octahedron, angles 83 to 97°]. O1 has 1 B at 1.38 Å and 2 Bi at 2.31 and 2.46 Å. O2 has 1 Te at 1.95 Å and 2 Bi at 2.30 and 2.49 Å. O3 has 1 Te at 1.94 Å and 2 Bi at 2.24 and 2.49 Å.", "Elemental O couldn't be calculated in AM05, so there is no formation energy.", "Magnetism: no moments survive from a start with parallel spins.", "Band gap (AM05): 2.78 eV, indirect, from a point near k = (0, 0, 0.16) to a point near k = (0, 0, 0.38). At their nearest, the two edges' k-points lie 0.24 Å⁻¹ apart. The least direct gap is 2.95 eV, at a point near k = (0, 0, 0.28). Spin–orbit coupling, which is left out, may narrow this gap. In our tests on 266 insulators with bismuth, pooled over methods from PBE and r²SCAN to hybrids and G₀W₀, it took 0.45 eV off the gap in the median, and up to 1.7. Here k is in the reciprocal axes of the conventional cell."]}, "run_times": {"this_calculation": ["VASP, AM05 single point, 2 runs (28 atoms): 86 s (80 k-points) and 97 s (3×3×3 k-mesh, spin-polarised, light settings) on 32 vCPUs.", "The learned potential PET-OMat, finite-difference Hessian to precondition DFT's relaxation (28 atoms): 17 s on 4 vCPUs (AMD EPYC).", "VASP, AM05 relaxation (28 atoms, 3×3×3 k-mesh, 4 steps): 2.5 min on 32 vCPUs (Intel Xeon).", "VASP, AM05 single point with band energies (28 atoms, 36 k-points, bands at 72 k-points): 6.0 min on 32 vCPUs (Intel Xeon).", "Together these used 6.2 vCPU-hours."]}}